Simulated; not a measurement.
{"formula": "Ag2CdGeS4", "space_group": "Pmn2_1", "property": "point defect", "of": {"defect": "Cd on Ge's site"}, "method": {"name": "HSE06 supercell at one k-point, with the atoms held where r²SCAN left them after a search in PBEsol, and corrected for its size", "program": "VASP 6.6.1, with our DFT code for the band gap and the permittivities, and pydefect 0.10.1 for the correction", "known_error": "This sort of defect wasn't checked systematically, but donors' levels deeper than 0.1 eV were 0.3 eV from measured ones on average, and anion vacancies' 0.5 eV."}, "notes": ["Charges from +4 to −2 were calculated, in a supercell of 48 atoms whose images lie 9.7 Å apart. There, at one mean-value k-point, away from Γ, VASP relaxed 20 defect structures with PBEsol, and then, with r²SCAN, the best at each charge that the defect held. A relaxation stops, often at its first step in the second functional, once it is predicted to gain under 4 meV more in the first or 8 meV in the second, and that gain is counted. One that runs out of steps may have up to 50 meV left. The size correction (after Kumagai and Oba) uses a static permittivity of 8.6 to 9.6 by axis.", "This Cd has no valence electron left to give once the defect's charge is −2, so at 0 the further holes are on the host's atoms, some of which may have formed a new bond. Only the nearest neighbours are listed, so longer bonds may be left out.", "The remaining notes are on the crystal's structure and ground state.", "r²SCAN puts Cu's and Ag's filled d levels too high, so such a compound's gap is typically 0.6 to 1.1 eV too narrow, and can close."], "caution": "Some of these results are doubtful; see the notes after them.", "values": {"host_band_gap_eV": 1.76, "stable_charges": [1, 0, -2], "further_charges_may_be_stable": true, "transition_levels": [{"charges": "+1/0", "above_valence_band_eV": 0.04, "below_conduction_band_eV": 1.72}, {"charges": "0/-2", "above_valence_band_eV": 0.82, "below_conduction_band_eV": 0.94}]}, "structure": {"cell": {"a": 7.79, "b": 7.096, "c": 6.656}, "sites": [["Ag", "4b", 0.242, 0.1725, 0], ["Cd", "2a", 0, 0.3583, 0.4812], ["Ge", "2a", 0, 0.6734, 0.9847], ["S", "2a", 0, 0.3809, 0.8657], ["S", "2a", 0, 0.68, 0.319], ["S", "4b", 0.2317, 0.8308, 0.8778]], "relaxed_in": "r²SCAN", "starting_structure": "a calculated one from the Materials Project"}, "ground_state": {"method": "r²SCAN", "program": "our DFT code", "energy_above_hull_meV_per_atom": 0, "magnetic_order": "none"}, "notes_on_the_results": {"notes": ["VASP then ran HSE06 on four of the defect's structures and on the perfect cell, with the atoms held. Those are the states that were stable in r²SCAN or might become so, and the hybrid hasn't tested any other charge. The valence-band top is the perfect cell's highest level, moved by r²SCAN's step from its k-point to the true top, and the gap of 1.8 eV is HSE06's by our DFT code.", "As the Fermi level rises through the gap, the defect's charge goes from +1 to 0, then −2. (+1/0) lies 0.04 eV above the valence-band top and 1.72 eV below the conduction-band bottom. (0/−2) lies 0.82 eV above the valence-band top and 0.94 eV below the conduction-band bottom. It takes more than one electron at once, but there the charge −1 lies 0.05 eV higher, so near that a negative U isn't shown.", "Counting from the valence-band top, the study from r²SCAN's energies, in the same gap, has (+1/0) at 0.32 eV; (0/−1) at 0.37 eV; (−1/−2) at 1.05 eV. Not all of that study's levels are settled.", "At a charge of −2, it has 4 S at 2.51 Å, where Ge had 4 S at 2.23 Å. At a charge of 0, it has 4 S at 2.38 to 2.68 Å, where Ge had 4 S at 2.23 Å, and lies 0.9 Å off the site, and 2 S atoms have moved 0.7 to 0.9 Å off their sites. At a charge of +1, with one unpaired electron and 43% of the atoms' spin on one S and one Ag, it has 4 S at 2.41 to 2.67 Å, where Ge had 4 S at 2.23 Å, and lies 0.8 Å off the site, and 2 S atoms have moved 0.8 to 0.9 Å off their sites.", "At a charge of −2 at least one starting structure didn't settle, or rearranged the whole cell, and is left out.", "The level (+1/0) lies so near the valence-band top that the charge +1 may not be stable.", "Another form of this crystal is 3 meV per atom lower, so this one may be unstable to a distortion that this supercell can't hold."]}, "run_times": {"this_property": ["Our DFT code, r²SCAN single point (16 atoms, 36 k-points): 12 s on 4 vCPUs (AMD EPYC).", "Our DFT code, HSE06 single point (16 atoms, 54 k-points): 1.9 min on 16 vCPUs (AMD EPYC).", "Our DFT code, r²SCAN single point with band energies (16 atoms, 54 k-points, bands at 4 k-points): 22 s on 4 vCPUs (AMD EPYC).", "Our DFT code, r²SCAN DFPT Γ-point phonons, permittivity and Born charges with their ground state (16 atoms, 72 k-points, 294-point k-mesh for the density and further k-points of its own for the field's response): 6.5 min on 16 vCPUs (Intel Xeon).", "pydefect, finite-size charge corrections, 32 runs: 2 to 3 s each on 4 vCPUs, summing to 69 s.", "Its runs, timed or not, include those on the perfect crystal, and the semilocal search for the defect's structures."]}}